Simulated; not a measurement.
{"material": "Be in Ru", "family": "solutes and basal stacking faults in ruthenium and titanium", "design": {"metal": "Ru", "solute": "Be"}, "subject": "A solute's effect on the basal stacking fault I₂ of an hcp metal", "method": "The DFT code: r²SCAN with PAW at 420 eV and Gaussian smearing of 0.2 eV, extrapolated to none. Periodic stacks of six basal layers of four atoms, with and without the intrinsic fault I₂, have their atoms relaxed in a fixed cell, on a mesh of 17×17×6 k-points in Ru and 15×15×6 in Ti. A solute's volume comes from the stress in a crystal of 96 atoms, which the learned potential PET-OMat (for Ru) or PET-MAD (for Ti) relaxes first. V, Cr, Mn, Fe and Co are given a starting spin. If that potential finds that a rattle lowers any stack with the solute, all four start from its rattled minima, on a coarser mesh.", "check_against_measurements": {"summary": "No measured slope was found for any hcp metal, so the checks are on others. Five solutes' slopes in Cu and Ag were off by 60% of their size, and the ratio between two pure fcc metals' faults by about 30%. A sixth slope, of Mg in Al (Kritzinger 1967), whose measured change is within its own error, was missed by 36 mJ/m² for each at.%. The one hcp metal with a measured fault, Co, came out with the wrong sign (−75 mJ/m², against 27, Korner 1983), and so isn't offered.", "properties": {"slope of the stacking-fault energy": {"bar": "unchecked", "least_change_taken_as_resolved": "20 mJ/m² per at.%"}}}, "limits": "All is at 0 K. The solute takes the place of a metal atom and lies at random, so it doesn't gather at the fault, and whether it would dissolve or precipitate isn't tested. Each solute has six images of itself two bond lengths away in its layer, with their spins parallel, and the slope is that between 0 and 4.2 at.%. A solute with spin starts from one state in each cell, and no lower one is sought.", "values": [{"property": "volume that one dissolved atom adds", "value": -2.924, "unit": "Å³"}, {"property": "stacking-fault energy of the pure metal", "value": 702.062, "unit": "mJ/m²"}, {"property": "slope of the stacking-fault energy", "value": -30.327, "unit": "mJ/m² per at.%"}], "report": "Ru is hcp here, with a = 2.704 Å, c = 4.262 Å and a bulk modulus of 339 GPa.\nIn the grain, Be (in place of one Ru, 12 neighbours at 2.63–2.70 Å and the next at 3.78) changes the volume by -2.92 Å³, or -22% of one Ru atom's. The learned potential PET-OMat relaxed that cell, and r²SCAN relaxed it further.\nAt 0 K, the intrinsic stacking fault of pure Ru costs 702.1 mJ/m². With Be as a quarter of the first, second or third layer from the fault, it costs 585.8, 525.3 or 616.0. Their mean, 575.7, stands for a random solution of 4.2 at.%, at that solution's own volume, so each at.% changes the fault's energy by -30.33 mJ/m².", "cells": [{"cell": "clean grain", "k_mesh": [5, 5, 5], "energy_eV": -565507.420461315, "stress_GPa": [[-0.1759, 0.0, -0.0], [0.0, -0.1759, -0.0], [-0.0, -0.0, -0.1115]], "total_site_moment_bohr_magnetons": 0.0, "start_made_by": "the ideal lattice", "start_angstrom": {"symbols": ["Ru", "Ru", "Ru", "Ru", "Ru", "Ru", "Ru", "Ru", "Ru", "Ru", "Ru", "Ru", "Ru", "Ru", "Ru", "Ru", "Ru", "Ru", "Ru", "Ru", "Ru", "Ru", "Ru", "Ru", "Ru", "Ru", "Ru", "Ru", "Ru", "Ru", "Ru", "Ru", "Ru", "Ru", "Ru", "Ru", "Ru", "Ru", "Ru", "Ru", "Ru", "Ru", "Ru", "Ru", "Ru", "Ru", "Ru", "Ru", "Ru", "Ru", "Ru", "Ru", "Ru", "Ru", "Ru", "Ru", "Ru", "Ru", "Ru", "Ru", "Ru", "Ru", "Ru", "Ru", "Ru", "Ru", "Ru", "Ru", "Ru", "Ru", "Ru", "Ru", "Ru", "Ru", "Ru", "Ru", "Ru", "Ru", "Ru", "Ru", "Ru", "Ru", "Ru", "Ru", "Ru", "Ru", "Ru", "Ru", "Ru", "Ru", "Ru", "Ru", "Ru", "Ru", "Ru", "Ru"], "cell": [[10.8148, 0.0, 0.0], [-5.4074, 9.365892, 0.0], [0.0, 0.0, 12.7848]], "positions": [[0.0, 0.0, 0.0], [0.0, 1.560982, 2.1308], [0.0, 0.0, 4.2616], [0.0, 1.560982, 6.3924], [0.0, 0.0, 8.5232], [0.0, 1.560982, 10.654], [-1.35185, 2.341473, 0.0], [-1.35185, 3.902455, 2.1308], [-1.35185, 2.341473, 4.2616], [-1.35185, 3.902455, 6.3924], [-1.35185, 2.341473, 8.5232], [-1.35185, 3.902455, 10.654], [-2.7037, 4.682946, 0.0], [-2.7037, 6.243928, 2.1308], [-2.7037, 4.682946, 4.2616], [-2.7037, 6.243928, 6.3924], [-2.7037, 4.682946, 8.5232], [-2.7037, 6.243928, 10.654], [-4.05555, 7.024419, 0.0], [-4.05555, 8.585401, 2.1308], [-4.05555, 7.024419, 4.2616], [-4.05555, 8.585401, 6.3924], [-4.05555, 7.024419, 8.5232], [-4.05555, 8.585401, 10.654], [2.7037, 0.0, 0.0], [2.7037, 1.560982, 2.1308], [2.7037, 0.0, 4.2616], [2.7037, 1.560982, 6.3924], [2.7037, 0.0, 8.5232], [2.7037, 1.560982, 10.654], [1.35185, 2.341473, 0.0], [1.35185, 3.902455, 2.1308], [1.35185, 2.341473, 4.2616], [1.35185, 3.902455, 6.3924], [1.35185, 2.341473, 8.5232], [1.35185, 3.902455, 10.654], [0.0, 4.682946, 0.0], [0.0, 6.243928, 2.1308], [0.0, 4.682946, 4.2616], [0.0, 6.243928, 6.3924], [0.0, 4.682946, 8.5232], [0.0, 6.243928, 10.654], [-1.35185, 7.024419, 0.0], [-1.35185, 8.585401, 2.1308], [-1.35185, 7.024419, 4.2616], [-1.35185, 8.585401, 6.3924], [-1.35185, 7.024419, 8.5232], [-1.35185, 8.585401, 10.654], [5.4074, 0.0, 0.0], [5.4074, 1.560982, 2.1308], [5.4074, 0.0, 4.2616], [5.4074, 1.560982, 6.3924], [5.4074, 0.0, 8.5232], [5.4074, 1.560982, 10.654], [4.05555, 2.341473, 0.0], [4.05555, 3.902455, 2.1308], [4.05555, 2.341473, 4.2616], [4.05555, 3.902455, 6.3924], [4.05555, 2.341473, 8.5232], [4.05555, 3.902455, 10.654], [2.7037, 4.682946, 0.0], [2.7037, 6.243928, 2.1308], [2.7037, 4.682946, 4.2616], [2.7037, 6.243928, 6.3924], [2.7037, 4.682946, 8.5232], [2.7037, 6.243928, 10.654], [1.35185, 7.024419, 0.0], [1.35185, 8.585401, 2.1308], [1.35185, 7.024419, 4.2616], [1.35185, 8.585401, 6.3924], [1.35185, 7.024419, 8.5232], [1.35185, 8.585401, 10.654], [8.1111, 0.0, 0.0], [8.1111, 1.560982, 2.1308], [8.1111, 0.0, 4.2616], [8.1111, 1.560982, 6.3924], [8.1111, 0.0, 8.5232], [8.1111, 1.560982, 10.654], [6.75925, 2.341473, 0.0], [6.75925, 3.902455, 2.1308], [6.75925, 2.341473, 4.2616], [6.75925, 3.902455, 6.3924], [6.75925, 2.341473, 8.5232], [6.75925, 3.902455, 10.654], [5.4074, 4.682946, 0.0], [5.4074, 6.243928, 2.1308], [5.4074, 4.682946, 4.2616], [5.4074, 6.243928, 6.3924], [5.4074, 4.682946, 8.5232], [5.4074, 6.243928, 10.654], [4.05555, 7.024419, 0.0], [4.05555, 8.585401, 2.1308], [4.05555, 7.024419, 4.2616], [4.05555, 8.585401, 6.3924], [4.05555, 7.024419, 8.5232], [4.05555, 8.585401, 10.654]]}, "relaxed_by_dft_angstrom": {"symbols": ["Ru", "Ru", "Ru", "Ru", "Ru", "Ru", "Ru", "Ru", "Ru", "Ru", "Ru", "Ru", "Ru", "Ru", "Ru", "Ru", "Ru", "Ru", "Ru", "Ru", "Ru", "Ru", "Ru", "Ru", "Ru", "Ru", "Ru", "Ru", "Ru", "Ru", "Ru", "Ru", "Ru", "Ru", "Ru", "Ru", "Ru", "Ru", "Ru", "Ru", "Ru", "Ru", "Ru", "Ru", "Ru", "Ru", "Ru", "Ru", "Ru", "Ru", "Ru", "Ru", "Ru", "Ru", "Ru", "Ru", "Ru", "Ru", "Ru", "Ru", "Ru", "Ru", "Ru", "Ru", "Ru", "Ru", "Ru", "Ru", "Ru", "Ru", "Ru", "Ru", "Ru", "Ru", "Ru", "Ru", "Ru", "Ru", "Ru", "Ru", "Ru", "Ru", "Ru", "Ru", "Ru", "Ru", "Ru", "Ru", "Ru", "Ru", "Ru", "Ru", "Ru", "Ru", "Ru", "Ru"], "cell": [[10.8148, 0.0, 0.0], [-5.4074, 9.365892, 0.0], [0.0, 0.0, 12.7848]], "positions": [[-0.0, -0.0, -0.0], [0.0, 1.560982, 2.1308], [-0.0, -0.0, 4.2616], [0.0, 1.560982, 6.3924], [-0.0, -0.0, 8.5232], [0.0, 1.560982, 10.654], [-1.35185, 2.341473, -0.0], [-1.35185, 3.902455, 2.1308], [-1.35185, 2.341473, 4.2616], [-1.35185, 3.902455, 6.3924], [-1.35185, 2.341473, 8.5232], [-1.35185, 3.902455, 10.654], [-2.7037, 4.682946, -0.0], [-2.7037, 6.243928, 2.1308], [-2.7037, 4.682946, 4.2616], [-2.7037, 6.243928, 6.3924], [-2.7037, 4.682946, 8.5232], [-2.7037, 6.243928, 10.654], [-4.05555, 7.024419, -0.0], [-4.05555, 8.585401, 2.1308], [-4.05555, 7.024419, 4.2616], [-4.05555, 8.585401, 6.3924], [-4.05555, 7.024419, 8.5232], [-4.05555, 8.585401, 10.654], [2.7037, -0.0, -0.0], [2.7037, 1.560982, 2.1308], [2.7037, -0.0, 4.2616], [2.7037, 1.560982, 6.3924], [2.7037, -0.0, 8.5232], [2.7037, 1.560982, 10.654], [1.35185, 2.341473, -0.0], [1.35185, 3.902455, 2.1308], [1.35185, 2.341473, 4.2616], [1.35185, 3.902455, 6.3924], [1.35185, 2.341473, 8.5232], [1.35185, 3.902455, 10.654], [-0.0, 4.682946, -0.0], [0.0, 6.243928, 2.1308], [-0.0, 4.682946, 4.2616], [0.0, 6.243928, 6.3924], [-0.0, 4.682946, 8.5232], [0.0, 6.243928, 10.654], [-1.35185, 7.024419, -0.0], [-1.35185, 8.585401, 2.1308], [-1.35185, 7.024419, 4.2616], [-1.35185, 8.585401, 6.3924], [-1.35185, 7.024419, 8.5232], [-1.35185, 8.585401, 10.654], [5.4074, -0.0, -0.0], [5.4074, 1.560982, 2.1308], [5.4074, -0.0, 4.2616], [5.4074, 1.560982, 6.3924], [5.4074, -0.0, 8.5232], [5.4074, 1.560982, 10.654], [4.05555, 2.341473, -0.0], [4.05555, 3.902455, 2.1308], [4.05555, 2.341473, 4.2616], [4.05555, 3.902455, 6.3924], [4.05555, 2.341473, 8.5232], [4.05555, 3.902455, 10.654], [2.7037, 4.682946, -0.0], [2.7037, 6.243928, 2.1308], [2.7037, 4.682946, 4.2616], [2.7037, 6.243928, 6.3924], [2.7037, 4.682946, 8.5232], [2.7037, 6.243928, 10.654], [1.35185, 7.024419, -0.0], [1.35185, 8.585401, 2.1308], [1.35185, 7.024419, 4.2616], [1.35185, 8.585401, 6.3924], [1.35185, 7.024419, 8.5232], [1.35185, 8.585401, 10.654], [8.1111, -0.0, -0.0], [8.1111, 1.560982, 2.1308], [8.1111, -0.0, 4.2616], [8.1111, 1.560982, 6.3924], [8.1111, -0.0, 8.5232], [8.1111, 1.560982, 10.654], [6.75925, 2.341473, -0.0], [6.75925, 3.902455, 2.1308], [6.75925, 2.341473, 4.2616], [6.75925, 3.902455, 6.3924], [6.75925, 2.341473, 8.5232], [6.75925, 3.902455, 10.654], [5.4074, 4.682946, -0.0], [5.4074, 6.243928, 2.1308], [5.4074, 4.682946, 4.2616], [5.4074, 6.243928, 6.3924], [5.4074, 4.682946, 8.5232], [5.4074, 6.243928, 10.654], [4.05555, 7.024419, -0.0], [4.05555, 8.585401, 2.1308], [4.05555, 7.024419, 4.2616], [4.05555, 8.585401, 6.3924], [4.05555, 7.024419, 8.5232], [4.05555, 8.585401, 10.654]]}}, {"cell": "grain with one Be", "site": "in place of one Ru, 12 neighbours at 2.63–2.70 Å and the next at 3.78", "energy_from_the_grain_eV": 0.0, "k_mesh": [5, 5, 5], "energy_eV": -559709.5342042592, "stress_GPa": [[0.6121, -0.0, -0.0], [-0.0, 0.6121, -0.0], [-0.0, -0.0, 0.6081]], "total_site_moment_bohr_magnetons": 0.0, "start_made_by": "relaxation in the learned potential PET-OMat", "start_angstrom": {"symbols": ["Be", "Ru", "Ru", "Ru", "Ru", "Ru", "Ru", "Ru", "Ru", "Ru", "Ru", "Ru", "Ru", "Ru", "Ru", "Ru", "Ru", "Ru", "Ru", "Ru", "Ru", "Ru", "Ru", "Ru", "Ru", "Ru", "Ru", "Ru", "Ru", "Ru", "Ru", "Ru", "Ru", "Ru", "Ru", "Ru", "Ru", "Ru", "Ru", "Ru", "Ru", "Ru", "Ru", "Ru", "Ru", "Ru", "Ru", "Ru", "Ru", "Ru", "Ru", "Ru", "Ru", "Ru", "Ru", "Ru", "Ru", "Ru", "Ru", "Ru", "Ru", "Ru", "Ru", "Ru", "Ru", "Ru", "Ru", "Ru", "Ru", "Ru", "Ru", "Ru", "Ru", "Ru", "Ru", "Ru", "Ru", "Ru", "Ru", "Ru", "Ru", "Ru", "Ru", "Ru", "Ru", "Ru", "Ru", "Ru", "Ru", "Ru", "Ru", "Ru", "Ru", "Ru", "Ru", "Ru"], "cell": [[10.8148, 0.0, 0.0], [-5.4074, 9.365892, 0.0], [0.0, 0.0, 12.7848]], "positions": [[0.000944, 0.003896, 0.004883], [0.000944, 1.540993, 2.127753], [0.000944, 0.003896, 4.255262], [0.000944, 1.562383, 6.397283], [0.000944, 0.003896, 8.539305], [0.000944, 1.540993, 10.666813], [-1.355803, 2.335606, 0.004883], [-1.350204, 3.907823, 2.134539], [-1.348593, 2.343859, 4.263959], [-1.350947, 3.906066, 6.397283], [-1.348593, 2.343859, 8.530607], [-1.350204, 3.907823, 10.660027], [-2.702039, 4.687257, 0.004883], [-2.70113, 6.247696, 2.134539], [-2.702635, 4.686912, 4.265351], [-2.703024, 6.247932, 6.397283], [-2.702635, 4.686912, 8.529215], [-2.70113, 6.247696, 10.660027], [-4.06551, 7.028956, 0.004883], [-4.075291, 8.60124, 2.127753], [-4.054758, 7.031074, 4.263959], [-4.056767, 8.590545, 6.397283], [-4.054758, 7.031074, 8.530607], [-4.075291, 8.60124, 10.666813], [2.698637, 0.013019, 0.004883], [2.701539, 1.563086, 2.131883], [2.702179, 0.002648, 4.263959], [2.701776, 1.563223, 6.397283], [2.702179, 0.002648, 8.530607], [2.701539, 1.563086, 10.662683], [1.357692, 2.335606, 0.004883], [1.352092, 3.907823, 2.134539], [1.350481, 2.343859, 4.263959], [1.352835, 3.906066, 6.397283], [1.350481, 2.343859, 8.530607], [1.352092, 3.907823, 10.660027], [0.000944, 4.690186, 0.004883], [0.000944, 6.247824, 2.135822], [0.000944, 4.686381, 4.26497], [0.000944, 6.247824, 6.397283], [0.000944, 4.686381, 8.529597], [0.000944, 6.247824, 10.658744], [-1.348011, 7.026644, 0.004883], [-1.349982, 8.587954, 2.134539], [-1.351306, 7.028546, 4.26497], [-1.351133, 8.589475, 6.397283], [-1.351306, 7.028546, 8.529597], [-1.349982, 8.587954, 10.660027], [5.408344, 0.003068, 0.004883], [5.408344, 1.564938, 2.13631], [5.408344, 0.003756, 4.265351], [5.408344, 1.564143, 6.397283], [5.408344, 0.003756, 8.529215], [5.408344, 1.564938, 10.658256], [4.056511, 2.345379, 0.004883], [4.056546, 3.906321, 2.13631], [4.054722, 2.344346, 4.265126], [4.055857, 3.906719, 6.397283], [4.054722, 2.344346, 8.52944], [4.056546, 3.906321, 10.658256], [2.703927, 4.687257, 0.004883], [2.703019, 6.247696, 2.134539], [2.704523, 4.686912, 4.265351], [2.704912, 6.247932, 6.397283], [2.704523, 4.686912, 8.529215], [2.703019, 6.247696, 10.660027], [1.349899, 7.026644, 0.004883], [1.35187, 8.587954, 2.134539], [1.353194, 7.028546, 4.26497], [1.353021, 8.589475, 6.397283], [1.353194, 7.028546, 8.529597], [1.35187, 8.587954, 10.660027], [8.118051, 0.013019, 0.004883], [8.115149, 1.563086, 2.131883], [8.114509, 0.002648, 4.263959], [8.114912, 1.563223, 6.397283], [8.114509, 0.002648, 8.530607], [8.115149, 1.563086, 10.662683], [6.760177, 2.345379, 0.004883], [6.760142, 3.906321, 2.13631], [6.761966, 2.344346, 4.265126], [6.760831, 3.906719, 6.397283], [6.761966, 2.344346, 8.52944], [6.760142, 3.906321, 10.658256], [5.408344, 4.686822, 0.004883], [5.408344, 6.25141, 2.131883], [5.408344, 4.688889, 4.265126], [5.408344, 6.251136, 6.397283], [5.408344, 4.688889, 8.52944], [5.408344, 6.25141, 10.662683], [4.067398, 7.028956, 0.004883], [4.077179, 8.60124, 2.127753], [4.056646, 7.031074, 4.263959], [4.058655, 8.590545, 6.397283], [4.056646, 7.031074, 8.530607], [4.077179, 8.60124, 10.666813]]}, "relaxed_by_dft_angstrom": {"symbols": ["Be", "Ru", "Ru", "Ru", "Ru", "Ru", "Ru", "Ru", "Ru", "Ru", "Ru", "Ru", "Ru", "Ru", "Ru", "Ru", "Ru", "Ru", "Ru", "Ru", "Ru", "Ru", "Ru", "Ru", "Ru", "Ru", "Ru", "Ru", "Ru", "Ru", "Ru", "Ru", "Ru", "Ru", "Ru", "Ru", "Ru", "Ru", "Ru", "Ru", "Ru", "Ru", "Ru", "Ru", "Ru", "Ru", "Ru", "Ru", "Ru", "Ru", "Ru", "Ru", "Ru", "Ru", "Ru", "Ru", "Ru", "Ru", "Ru", "Ru", "Ru", "Ru", "Ru", "Ru", "Ru", "Ru", "Ru", "Ru", "Ru", "Ru", "Ru", "Ru", "Ru", "Ru", "Ru", "Ru", "Ru", "Ru", "Ru", "Ru", "Ru", "Ru", "Ru", "Ru", "Ru", "Ru", "Ru", "Ru", "Ru", "Ru", "Ru", "Ru", "Ru", "Ru", "Ru", "Ru"], "cell": [[10.8148, 0.0, 0.0], [-5.4074, 9.365892, 0.0], [0.0, 0.0, 12.7848]], "positions": [[0.000944, 0.003896, 0.004883], [0.000944, 1.543137, 2.133305], [0.000944, 0.003896, 4.256022], [0.000944, 1.561432, 6.397283], [0.000944, 0.003896, 8.538544], [0.000944, 1.543137, 10.661261], [-1.353072, 2.335501, 0.004883], [-1.351782, 3.907427, 2.133887], [-1.348682, 2.345024, 4.262538], [-1.352001, 3.905238, 6.397283], [-1.348682, 2.345024, 8.532028], [-1.351782, 3.907427, 10.660679], [-2.703305, 4.686525, 0.004883], [-2.702262, 6.246527, 2.133887], [-2.703217, 4.686576, 4.267549], [-2.704267, 6.247433, 6.397283], [-2.703217, 4.686576, 8.527017], [-2.702262, 6.246527, 10.660679], [-4.064235, 7.031373, 0.004883], [-4.073435, 8.600168, 2.133305], [-4.053793, 7.030414, 4.262538], [-4.05759, 8.59102, 6.397283], [-4.053793, 7.030414, 8.532028], [-4.073435, 8.600168, 10.661261], [2.697181, 0.010706, 0.004883], [2.703797, 1.56439, 2.129994], [2.703233, 0.002143, 4.262538], [2.701387, 1.562998, 6.397283], [2.703233, 0.002143, 8.532028], [2.703797, 1.56439, 10.664572], [1.35496, 2.335501, 0.004883], [1.35367, 3.907427, 2.133887], [1.35057, 2.345024, 4.262538], [1.353889, 3.905238, 6.397283], [1.35057, 2.345024, 8.532028], [1.35367, 3.907427, 10.660679], [0.000944, 4.687737, 0.004883], [0.000944, 6.247824, 2.137565], [0.000944, 4.68571, 4.264768], [0.000944, 6.247824, 6.397283], [0.000944, 4.68571, 8.529798], [0.000944, 6.247824, 10.657001], [-1.350131, 7.027868, 0.004883], [-1.349536, 8.589518, 2.133887], [-1.351887, 7.028882, 4.264768], [-1.351322, 8.590802, 6.397283], [-1.351887, 7.028882, 8.529798], [-1.349536, 8.589518, 10.660679], [5.408344, 0.004531, 0.004883], [5.408344, 1.564524, 2.138447], [5.408344, 0.004429, 4.267549], [5.408344, 1.564534, 6.397283], [5.408344, 0.004429, 8.527017], [5.408344, 1.564524, 10.656119], [4.054477, 2.344205, 0.004883], [4.056187, 3.906529, 2.138447], [4.053161, 2.343445, 4.264657], [4.056196, 3.906524, 6.397283], [4.053161, 2.343445, 8.529909], [4.056187, 3.906529, 10.656119], [2.705193, 4.686525, 0.004883], [2.70415, 6.246527, 2.133887], [2.705105, 4.686576, 4.267549], [2.706155, 6.247433, 6.397283], [2.705105, 4.686576, 8.527017], [2.70415, 6.246527, 10.660679], [1.352019, 7.027868, 0.004883], [1.351424, 8.589518, 2.133887], [1.353775, 7.028882, 4.264768], [1.353211, 8.590802, 6.397283], [1.353775, 7.028882, 8.529798], [1.351424, 8.589518, 10.660679], [8.119507, 0.010706, 0.004883], [8.112891, 1.56439, 2.129994], [8.113455, 0.002143, 4.262538], [8.115301, 1.562998, 6.397283], [8.113455, 0.002143, 8.532028], [8.112891, 1.56439, 10.664572], [6.762211, 2.344205, 0.004883], [6.760501, 3.906529, 2.138447], [6.763527, 2.343445, 4.264657], [6.760492, 3.906524, 6.397283], [6.763527, 2.343445, 8.529909], [6.760501, 3.906529, 10.656119], [5.408344, 4.689171, 0.004883], [5.408344, 6.248802, 2.129994], [5.408344, 4.690691, 4.264657], [5.408344, 6.251585, 6.397283], [5.408344, 4.690691, 8.529909], [5.408344, 6.248802, 10.664572], [4.066123, 7.031373, 0.004883], [4.075323, 8.600168, 2.133305], [4.055681, 7.030414, 4.262538], [4.059478, 8.59102, 6.397283], [4.055681, 7.030414, 8.532028], [4.075323, 8.600168, 10.661261]]}}, {"cell": "close-packed stack, pure, with no fault", "k_mesh": [17, 17, 6], "energy_eV": -141376.86864928063, "stress_GPa": [[-0.0061, -0.0, -0.0], [-0.0, -0.0061, 0.0], [-0.0, 0.0, -0.0593]], "total_site_moment_bohr_magnetons": 0.0, "start_made_by": "the ideal lattice", "start_angstrom": {"symbols": ["Ru", "Ru", "Ru", "Ru", "Ru", "Ru", "Ru", "Ru", "Ru", "Ru", "Ru", "Ru", "Ru", "Ru", "Ru", "Ru", "Ru", "Ru", "Ru", "Ru", "Ru", "Ru", "Ru", "Ru"], "cell": [[5.408, 0.0, 0.0], [2.704, 4.683465, 0.0], [0.0, 0.0, 12.786]], "positions": [[0.0, 0.0, 0.0], [6.76, 3.902888, 2.131], [1.352, 2.341733, 0.0], [5.408, 1.561155, 2.131], [2.704, 0.0, 0.0], [4.056, 3.902888, 2.131], [4.056, 2.341733, 0.0], [2.704, 1.561155, 2.131], [0.0, 0.0, 4.262], [6.76, 3.902888, 6.393], [1.352, 2.341733, 4.262], [5.408, 1.561155, 6.393], [2.704, 0.0, 4.262], [4.056, 3.902888, 6.393], [4.056, 2.341733, 4.262], [2.704, 1.561155, 6.393], [0.0, 0.0, 8.524], [6.76, 3.902888, 10.655], [1.352, 2.341733, 8.524], [5.408, 1.561155, 10.655], [2.704, 0.0, 8.524], [4.056, 3.902888, 10.655], [4.056, 2.341733, 8.524], [2.704, 1.561155, 10.655]]}, "relaxed_by_dft_angstrom": {"symbols": ["Ru", "Ru", "Ru", "Ru", "Ru", "Ru", "Ru", "Ru", "Ru", "Ru", "Ru", "Ru", "Ru", "Ru", "Ru", "Ru", "Ru", "Ru", "Ru", "Ru", "Ru", "Ru", "Ru", "Ru"], "cell": [[5.408, 0.0, 0.0], [2.704, 4.683465, 0.0], [0.0, 0.0, 12.786]], "positions": [[-0.0, 0.0, -0.0], [6.76, 3.902888, 2.131], [1.352, 2.341733, -0.0], [5.408, 1.561155, 2.131], [2.704, 0.0, -0.0], [4.056, 3.902888, 2.131], [4.056, 2.341733, -0.0], [2.704, 1.561155, 2.131], [-0.0, 0.0, 4.262], [6.76, 3.902888, 6.393], [1.352, 2.341733, 4.262], [5.408, 1.561155, 6.393], [2.704, 0.0, 4.262], [4.056, 3.902888, 6.393], [4.056, 2.341733, 4.262], [2.704, 1.561155, 6.393], [-0.0, 0.0, 8.524], [6.76, 3.902888, 10.655], [1.352, 2.341733, 8.524], [5.408, 1.561155, 10.655], [2.704, 0.0, 8.524], [4.056, 3.902888, 10.655], [4.056, 2.341733, 8.524], [2.704, 1.561155, 10.655]]}}, {"cell": "close-packed stack, pure, with a fault", "k_mesh": [17, 17, 6], "energy_eV": -141375.7587891387, "stress_GPa": [[0.8181, -0.0008, 0.0001], [-0.0008, 0.8171, -0.0001], [0.0001, -0.0001, -4.6224]], "total_site_moment_bohr_magnetons": 0.0, "start_made_by": "the ideal lattice", "start_angstrom": {"symbols": ["Ru", "Ru", "Ru", "Ru", "Ru", "Ru", "Ru", "Ru", "Ru", "Ru", "Ru", "Ru", "Ru", "Ru", "Ru", "Ru", "Ru", "Ru", "Ru", "Ru", "Ru", "Ru", "Ru", "Ru"], "cell": [[5.408, 0.0, 0.0], [2.704, 4.683465, 0.0], [-1.352, 0.780578, 12.786]], "positions": [[0.0, 0.0, 0.0], [6.76, 3.902888, 2.131], [1.352, 2.341733, 0.0], [5.408, 1.561155, 2.131], [2.704, 0.0, 0.0], [4.056, 3.902888, 2.131], [4.056, 2.341733, 0.0], [2.704, 1.561155, 2.131], [2.704, 4.683465, 4.262], [1.352, 3.902888, 6.393], [1.352, 2.341733, 4.262], [0.0, 1.561155, 6.393], [5.408, 4.683465, 4.262], [4.056, 3.902888, 6.393], [4.056, 2.341733, 4.262], [2.704, 1.561155, 6.393], [2.704, 4.683465, 8.524], [1.352, 3.902888, 10.655], [1.352, 2.341733, 8.524], [0.0, 1.561155, 10.655], [5.408, 4.683465, 8.524], [4.056, 3.902888, 10.655], [4.056, 2.341733, 8.524], [2.704, 1.561155, 10.655]]}, "relaxed_by_dft_angstrom": {"symbols": ["Ru", "Ru", "Ru", "Ru", "Ru", "Ru", "Ru", "Ru", "Ru", "Ru", "Ru", "Ru", "Ru", "Ru", "Ru", "Ru", "Ru", "Ru", "Ru", "Ru", "Ru", "Ru", "Ru", "Ru"], "cell": [[5.408, 0.0, 0.0], [2.704, 4.683465, 0.0], [-1.352, 0.780578, 12.786]], "positions": [[3.4e-05, -2e-05, 0.042559], [6.760016, 3.902878, 2.158645], [1.352034, 2.341713, 0.042559], [5.408016, 1.561146, 2.158645], [2.704034, -2e-05, 0.042559], [4.056016, 3.902878, 2.158645], [4.056034, 2.341713, 0.042559], [2.704016, 1.561146, 2.158645], [2.704011, 4.683459, 4.260442], [1.351989, 3.902894, 6.394558], [1.352011, 2.341726, 4.260442], [-1.1e-05, 1.561162, 6.394558], [5.408011, 4.683459, 4.260442], [4.055989, 3.902894, 6.394558], [4.056011, 2.341726, 4.260442], [2.703989, 1.561162, 6.394558], [2.703984, 4.683475, 8.496355], [1.351966, 3.902908, 10.612441], [1.351984, 2.341742, 8.496355], [-3.4e-05, 1.561175, 10.612441], [5.407984, 4.683475, 8.496355], [4.055966, 3.902908, 10.612441], [4.055984, 2.341742, 8.496355], [2.703966, 1.561175, 10.612441]]}}, {"cell": "close-packed stack, one Be, with no fault", "k_mesh": [17, 17, 6], "energy_eV": -135578.7450866886, "stress_GPa": [[-0.1573, -0.0, -0.0], [-0.0, -0.1573, -0.0], [-0.0, -0.0, 0.2408]], "total_site_moment_bohr_magnetons": 0.0, "start_made_by": "the ideal lattice", "start_angstrom": {"symbols": ["Be", "Ru", "Ru", "Ru", "Ru", "Ru", "Ru", "Ru", "Ru", "Ru", "Ru", "Ru", "Ru", "Ru", "Ru", "Ru", "Ru", "Ru", "Ru", "Ru", "Ru", "Ru", "Ru", "Ru"], "cell": [[5.392, 0.0, 0.0], [2.696, 4.669609, 0.0], [0.0, 0.0, 12.747]], "positions": [[0.0, 0.0, 0.0], [6.74, 3.891341, 2.1245], [1.348, 2.334804, 0.0], [5.392, 1.556536, 2.1245], [2.696, 0.0, 0.0], [4.044, 3.891341, 2.1245], [4.044, 2.334804, 0.0], [2.696, 1.556536, 2.1245], [0.0, 0.0, 4.249], [6.74, 3.891341, 6.3735], [1.348, 2.334804, 4.249], [5.392, 1.556536, 6.3735], [2.696, 0.0, 4.249], [4.044, 3.891341, 6.3735], [4.044, 2.334804, 4.249], [2.696, 1.556536, 6.3735], [0.0, 0.0, 8.498], [6.74, 3.891341, 10.6225], [1.348, 2.334804, 8.498], [5.392, 1.556536, 10.6225], [2.696, 0.0, 8.498], [4.044, 3.891341, 10.6225], [4.044, 2.334804, 8.498], [2.696, 1.556536, 10.6225]]}, "relaxed_by_dft_angstrom": {"symbols": ["Be", "Ru", "Ru", "Ru", "Ru", "Ru", "Ru", "Ru", "Ru", "Ru", "Ru", "Ru", "Ru", "Ru", "Ru", "Ru", "Ru", "Ru", "Ru", "Ru", "Ru", "Ru", "Ru", "Ru"], "cell": [[5.392, 0.0, 0.0], [2.696, 4.669609, 0.0], [0.0, 0.0, 12.747]], "positions": [[-0.0, -0.0, 0.0], [6.762312, 3.904222, 2.109138], [1.359556, 2.328132, -0.0], [5.392, 1.530773, 2.109138], [2.696, 0.013344, -0.0], [4.021688, 3.904222, 2.109138], [4.032444, 2.328132, -0.0], [2.696, 1.556536, 2.104491], [-0.0, -0.0, 4.239729], [6.745784, 3.89468, 6.3735], [1.348043, 2.334779, 4.235895], [5.392, 1.549857, 6.3735], [2.696, 5e-05, 4.235895], [4.038216, 3.89468, 6.3735], [4.043957, 2.334779, 4.235895], [2.696, 1.556536, 6.3735], [-0.0, -0.0, 8.507271], [6.762312, 3.904222, 10.637862], [1.348043, 2.334779, 8.511105], [5.392, 1.530773, 10.637862], [2.696, 5e-05, 8.511105], [4.021688, 3.904222, 10.637862], [4.043957, 2.334779, 8.511105], [2.696, 1.556536, 10.642509]]}}, {"cell": "close-packed stack, one Be in layer 1 from a fault", "k_mesh": [17, 17, 6], "energy_eV": -135577.8245098489, "stress_GPa": [[0.2982, 0.0185, 0.0578], [0.0185, 0.3195, -0.0334], [0.0578, -0.0334, -4.1264]], "total_site_moment_bohr_magnetons": 0.0, "start_made_by": "the ideal lattice", "start_angstrom": {"symbols": ["Be", "Ru", "Ru", "Ru", "Ru", "Ru", "Ru", "Ru", "Ru", "Ru", "Ru", "Ru", "Ru", "Ru", "Ru", "Ru", "Ru", "Ru", "Ru", "Ru", "Ru", "Ru", "Ru", "Ru"], "cell": [[5.392, 0.0, 0.0], [2.696, 4.669609, 0.0], [-1.348, 0.778268, 12.747]], "positions": [[0.0, 0.0, 0.0], [6.74, 3.891341, 2.1245], [1.348, 2.334804, 0.0], [5.392, 1.556536, 2.1245], [2.696, 0.0, 0.0], [4.044, 3.891341, 2.1245], [4.044, 2.334804, 0.0], [2.696, 1.556536, 2.1245], [2.696, 4.669609, 4.249], [1.348, 3.891341, 6.3735], [1.348, 2.334804, 4.249], [0.0, 1.556536, 6.3735], [5.392, 4.669609, 4.249], [4.044, 3.891341, 6.3735], [4.044, 2.334804, 4.249], [2.696, 1.556536, 6.3735], [2.696, 4.669609, 8.498], [1.348, 3.891341, 10.6225], [1.348, 2.334804, 8.498], [0.0, 1.556536, 10.6225], [5.392, 4.669609, 8.498], [4.044, 3.891341, 10.6225], [4.044, 2.334804, 8.498], [2.696, 1.556536, 10.6225]]}, "relaxed_by_dft_angstrom": {"symbols": ["Be", "Ru", "Ru", "Ru", "Ru", "Ru", "Ru", "Ru", "Ru", "Ru", "Ru", "Ru", "Ru", "Ru", "Ru", "Ru", "Ru", "Ru", "Ru", "Ru", "Ru", "Ru", "Ru", "Ru"], "cell": [[5.392, 0.0, 0.0], [2.696, 4.669609, 0.0], [-1.348, 0.778268, 12.747]], "positions": [[-0.025289, 0.014601, -0.016707], [6.766154, 3.905992, 2.133861], [1.346502, 2.335669, 0.039718], [5.392389, 1.526561, 2.133861], [2.667511, -0.037583, 0.04616], [4.016413, 3.907268, 2.146619], [4.062304, 2.378268, 0.04616], [2.702072, 1.55303, 2.126737], [2.696936, 4.669069, 4.25116], [1.350604, 3.889676, 6.382475], [1.345143, 2.336454, 4.236772], [0.002743, 1.555114, 6.382475], [5.393656, 4.662528, 4.236834], [4.045863, 3.890265, 6.388621], [4.05096, 2.336911, 4.236834], [2.697869, 1.555457, 6.349377], [2.695865, 4.669687, 8.470904], [1.344004, 3.87094, 10.59982], [1.34994, 2.333684, 8.513269], [0.015669, 1.570197, 10.59982], [5.39751, 4.674489, 8.47964], [4.060168, 3.882006, 10.608561], [4.042529, 2.327592, 8.47964], [2.678488, 1.566647, 10.597389]]}}, {"cell": "close-packed stack, one Be in layer 2 from a fault", "k_mesh": [17, 17, 6], "energy_eV": -135577.91958510302, "stress_GPa": [[1.0467, -0.0211, -0.0412], [-0.0211, 1.0224, 0.0238], [-0.0412, 0.0238, -4.1155]], "total_site_moment_bohr_magnetons": 0.0, "start_made_by": "the ideal lattice", "start_angstrom": {"symbols": ["Ru", "Be", "Ru", "Ru", "Ru", "Ru", "Ru", "Ru", "Ru", "Ru", "Ru", "Ru", "Ru", "Ru", "Ru", "Ru", "Ru", "Ru", "Ru", "Ru", "Ru", "Ru", "Ru", "Ru"], "cell": [[5.392, 0.0, 0.0], [2.696, 4.669609, 0.0], [-1.348, 0.778268, 12.747]], "positions": [[0.0, 0.0, 0.0], [6.74, 3.891341, 2.1245], [1.348, 2.334804, 0.0], [5.392, 1.556536, 2.1245], [2.696, 0.0, 0.0], [4.044, 3.891341, 2.1245], [4.044, 2.334804, 0.0], [2.696, 1.556536, 2.1245], [2.696, 4.669609, 4.249], [1.348, 3.891341, 6.3735], [1.348, 2.334804, 4.249], [0.0, 1.556536, 6.3735], [5.392, 4.669609, 4.249], [4.044, 3.891341, 6.3735], [4.044, 2.334804, 4.249], [2.696, 1.556536, 6.3735], [2.696, 4.669609, 8.498], [1.348, 3.891341, 10.6225], [1.348, 2.334804, 8.498], [0.0, 1.556536, 10.6225], [5.392, 4.669609, 8.498], [4.044, 3.891341, 10.6225], [4.044, 2.334804, 8.498], [2.696, 1.556536, 10.6225]]}, "relaxed_by_dft_angstrom": {"symbols": ["Ru", "Be", "Ru", "Ru", "Ru", "Ru", "Ru", "Ru", "Ru", "Ru", "Ru", "Ru", "Ru", "Ru", "Ru", "Ru", "Ru", "Ru", "Ru", "Ru", "Ru", "Ru", "Ru", "Ru"], "cell": [[5.392, 0.0, 0.0], [2.696, 4.669609, 0.0], [-1.348, 0.778268, 12.747]], "positions": [[-0.020235, -0.007432, 0.053092], [6.744252, 3.888886, 2.14719], [1.344319, 2.356044, 0.053092], [5.377448, 1.564938, 2.150831], [2.711279, -0.008821, 0.047157], [4.046982, 3.875099, 2.148296], [4.050219, 2.331214, 0.058935], [2.711557, 1.562074, 2.148296], [2.676061, 4.658122, 4.234007], [1.347932, 3.89138, 6.344093], [1.347978, 2.357816, 4.234007], [-0.000927, 1.557071, 6.366238], [5.411312, 4.658459, 4.2448], [4.043647, 3.892064, 6.365007], [4.043642, 2.335011, 4.232604], [2.695197, 1.55648, 6.365007], [2.692671, 4.671594, 8.471518], [1.341975, 3.894819, 10.5684], [1.344616, 2.336695, 8.471518], [0.004871, 1.553724, 10.679935], [5.394989, 4.667883, 8.476606], [4.05018, 3.900537, 10.580595], [4.044909, 2.334279, 8.44818], [2.691126, 1.546586, 10.580595]]}}, {"cell": "close-packed stack, one Be in layer 3 from a fault", "k_mesh": [17, 17, 6], "energy_eV": -135577.77700377972, "stress_GPa": [[0.6564, -0.0114, 0.029], [-0.0114, 0.6432, -0.0168], [0.029, -0.0168, -3.7511]], "total_site_moment_bohr_magnetons": 0.0, "start_made_by": "the ideal lattice", "start_angstrom": {"symbols": ["Ru", "Ru", "Ru", "Ru", "Ru", "Ru", "Ru", "Ru", "Be", "Ru", "Ru", "Ru", "Ru", "Ru", "Ru", "Ru", "Ru", "Ru", "Ru", "Ru", "Ru", "Ru", "Ru", "Ru"], "cell": [[5.392, 0.0, 0.0], [2.696, 4.669609, 0.0], [-1.348, 0.778268, 12.747]], "positions": [[0.0, 0.0, 0.0], [6.74, 3.891341, 2.1245], [1.348, 2.334804, 0.0], [5.392, 1.556536, 2.1245], [2.696, 0.0, 0.0], [4.044, 3.891341, 2.1245], [4.044, 2.334804, 0.0], [2.696, 1.556536, 2.1245], [2.696, 4.669609, 4.249], [1.348, 3.891341, 6.3735], [1.348, 2.334804, 4.249], [0.0, 1.556536, 6.3735], [5.392, 4.669609, 4.249], [4.044, 3.891341, 6.3735], [4.044, 2.334804, 4.249], [2.696, 1.556536, 6.3735], [2.696, 4.669609, 8.498], [1.348, 3.891341, 10.6225], [1.348, 2.334804, 8.498], [0.0, 1.556536, 10.6225], [5.392, 4.669609, 8.498], [4.044, 3.891341, 10.6225], [4.044, 2.334804, 8.498], [2.696, 1.556536, 10.6225]]}, "relaxed_by_dft_angstrom": {"symbols": ["Ru", "Ru", "Ru", "Ru", "Ru", "Ru", "Ru", "Ru", "Be", "Ru", "Ru", "Ru", "Ru", "Ru", "Ru", "Ru", "Ru", "Ru", "Ru", "Ru", "Ru", "Ru", "Ru", "Ru"], "cell": [[5.392, 0.0, 0.0], [2.696, 4.669609, 0.0], [-1.348, 0.778268, 12.747]], "positions": [[0.006567, -0.003791, 0.04353], [6.772307, 3.912974, 2.173724], [1.326309, 2.347328, 0.050321], [5.389418, 1.517741, 2.173724], [2.691015, -0.026378, 0.052562], [4.011872, 3.90989, 2.168662], [4.064352, 2.35231, 0.052562], [2.696432, 1.556287, 2.170866], [2.695265, 4.670033, 4.272306], [1.368238, 3.905904, 6.353215], [1.35968, 2.328061, 4.245455], [-0.002493, 1.531728, 6.353215], [5.389548, 4.68428, 4.244839], [4.024103, 3.902828, 6.35844], [4.030068, 2.329592, 4.244839], [2.697633, 1.555593, 6.352762], [2.694673, 4.670375, 8.45881], [1.342478, 3.862781, 10.590234], [1.349632, 2.333862, 8.454653], [0.021972, 1.575598, 10.590234], [5.393971, 4.671069, 8.455391], [4.050452, 3.887615, 10.599806], [4.043721, 2.332367, 8.455391], [2.678786, 1.566475, 10.55446]]}}], "run_times": ["r²SCAN lattice constants in the DFT code (2 atoms): 54 s on 16 vCPUs (Intel Xeon).", "r²SCAN equation of state in the DFT code (2 atoms): 19 s on 16 vCPUs (AMD EPYC).", "vibrations with the learned potential PET-OMat (96 atoms): 56 s on 16 vCPUs (AMD EPYC).", "search for sites, and vibrations, with the learned potential PET-OMat (96 atoms): 119 s on 16 vCPUs (AMD EPYC).", "r²SCAN relaxation, 4 runs (24 to 96 atoms): 39 to 399 s each on 16 vCPUs (AMD EPYC, Intel Xeon).", "r²SCAN relaxation, 4 runs (24 atoms): 171 to 367 s each on 60 vCPUs (AMD EPYC).", "search for states of lower symmetry with the learned potential PET-OMat (24 atoms): 20 s on 16 vCPUs (AMD EPYC)."]}